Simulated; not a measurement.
{"formula": "YScGa2", "space_group": "Amm2", "property": "optical response and colour of a metal", "method": {"name": "r²SCAN", "program": "dft", "known_error": "In our tests on 21 metals, its reflectance near 633 nm missed the measured one by 4 percentage points in the median, but by 19 to 28 in copper, TiN and AuAl₂, and in an earlier test by 38 in VN."}, "notes": ["The spectrum is that of independent particles, without local fields or spin–orbit coupling. The free electrons' damping isn't calculated, but taken as 0.1 eV. The transitions between bands are smeared by 0.1 eV, and their lifetimes, which would smooth peaks and dips, are left out.", "A reflectance is a flat surface's at normal incidence, and the colour is that of its mirror reflection in daylight. They and ε are means over polarisations. The film is free-standing and has that mean ε, and the sunlight is AM1.5G. The sphere is far smaller than the wavelength, and a value for a range is a mean over photon energy.", "These are the figures of the magnetic order that is given, and can change much with that order. The plasma energy and colour can be far off if the moments are false.", "The lowest plasmon is taken as the first energy at which ε₁ rises through zero with an ε₂ under 2, or under 5 if that zero is sharp. The strongest peak of energy loss can lie far higher. Over 8 eV ε₁ often grazes zero, so the plasmon can be many eV wide, and another zero could have counted. Its energy hasn't been tested against measurement."], "caution": "The crystal's structure or ground state is in some doubt; see the notes after the results.", "values": {"unscreened_plasma_energy_of_free_electrons_eV": 3.14, "least_unscreened_plasma_energy_over_polarisations_eV": 2.61, "polarisation_of_plasmon_and_onset": "along a", "lowest_plasmon_eV": 13.74, "interband_onset_eV": null, "reflectance_percent": {"450 nm": 39, "550 nm": 47, "633 nm": 49, "650 nm": 50}, "permittivity_at_633_nm": {"ε1": -0.22, "ε2": 17}, "interband_ε2": {"0.5 eV": 34, "0.75 eV": 27, "1 eV": 24, "1.25 eV": 21, "1.5 eV": 19, "2 eV": 16, "3 eV": 10, "5 eV": 10}, "plasmonic_quality_−ε1/ε2_at_633_nm": 0.01, "colour_CIELAB": {"L*": 74, "a*": 0, "b*": 7, "C*": 7}, "sunlight_absorbed_by_an_opaque_piece_percent": 50, "daylight_through_a_10_nm_film_percent": 35, "width_of_hyperbolic_range_eV": 0.0, "absorption_of_a_small_sphere_in_water_um2_per_um3": {"400 to 700 nm": 19, "700 to 1350 nm": 6.5}, "mean_interband_ε2_from_800_to_2500_nm": 24}, "structure": {"cell": {"a": 3.981, "b": 4.186, "c": 10.551}, "sites": [["Y", "2a", 0, 0, 0], ["Sc", "2b", 0.5, 0, 0.2762], ["Ga", "2a", 0, 0, 0.7199], ["Ga", "2b", 0.5, 0, 0.5676]], "relaxed_in": "r²SCAN", "starting_structure": "a calculated one from the Open Quantum Materials Database"}, "ground_state": {"method": "r²SCAN", "program": "dft", "energy_above_hull_meV_per_atom": 31, "magnetic_order": "ferromagnetic", "kind_of_order_is_decided_in_this_method": false}, "notes_on_the_results": {"notes": ["The free electrons' plasma energy is 3.14 eV (3.5 along a, 3.3 along b and 2.6 along c). The plasmon is given for light polarised along a, where the crystal conducts best. That polarisation's ε₁ first rises through zero at 0.77 eV, but with an ε₂ of 30 that is too damped to count as a plasmon. The lowest zero that is sharp, or has little loss, is the plasmon at 13.74 eV.", "Up to 8 eV, the mean ε₂ of the transitions between bands has a local peak of 12 at 5.4 eV. For light polarised along a, the ε₂ of the transitions between bands is already over 1 at 0.3 eV, the lowest energy that is looked at, so no onset is given. A clear window, in which it stays under 1 just above the plasmon, is looked for only where the plasmon lies under 5 eV.", "At 633 nm, by axis, ε is −0.02 + 8.7i along a, 2.7 + 14i along b and −3.3 + 28i along c. Depending on the polarisation, it reflects 40% along a, 45% along b and 61% along c, a contrast of 21 points.", "The absorption of a small sphere of it in water has no strong, clear peak between 0.5 and 5 eV, but rises to 45 μm² per μm³ by 5 eV. The sphere's plasmon needs ε₁ near −3.5 and a small ε₂.", "From 1.22 eV to 2.56 eV, ε₁ is negative for one polarisation and positive for another, and that is the widest of several such stretches. But to count as hyperbolic it has to be larger in size than ε₂ in both, and no such range is 0.05 eV wide. Within that stretch it comes nearest at 2.20 eV, where ε is 4.0 + 9.9i along a, 2.5 + 13i along b and −7.8 + 14i along c.", "The remaining notes are on the crystal's structure and ground state.", "The magnetic order is undecided, since a rougher run with opposed spins, which are slight within the atomic spheres, ended near or below parallel spins and wasn't followed up. DFT often gives a metal weak moments that the real one lacks, so this one's may not be real."]}, "run_times": {"this_property": ["r²SCAN single point with independent-particle optics (4 atoms, 2,496 k-points, 1,248-point k-mesh for the optics, 62 bands, k·p interpolation between the k-points, spin-polarised): 69 s on 16 vCPUs (AMD EPYC)."]}}